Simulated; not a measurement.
{"formula": "C2H5N4O3PZn", "space_group": "C2/c", "property": "refractive index and optical absorption", "method": {"name": "r²SCAN+rVV10 by independent particles, moved to HSE06's gap, without excitons, local fields, phonons or spin–orbit coupling", "program": "dft", "known_error": "In our tests on 54 crystals with direct gaps over 1.2 eV, it missed the refractive index measured below the gap by 3% on average, while Abbe numbers were about a quarter too high, and absorption near the edge was often only half the measured."}, "notes": ["Local fields would lower the index and the absorption most for light polarised perpendicular to its chains.", "Coordinates of k are in the reciprocal axes of the conventional cell.", "The remaining notes are on the crystal's structure and ground state.", "The gap in r²SCAN+rVV10 is typically 20 to 30% too narrow, by our tests."], "values": {"refractive_index_at_long_wavelengths": 1.67, "electronic_permittivity": 2.79, "refractive_index_at_589_nm": 1.7, "refractive_index_at_589_nm_by_polarisation": {"nearly perpendicular to the bc plane": 1.52, "at 8° from c": 1.66, "along b": 1.89}, "birefringence_at_long_wavelengths": 0.339, "birefringence_at_589_nm": 0.367, "abbe_number": 39, "onset_of_direct_absorption_at_1_per_μm_eV": 5.89, "onset_above_band_gap_eV": 0.13, "onset_of_direct_absorption_at_10_per_μm_eV": 6.17, "direct_absorption_at_589_nm_per_μm": 0, "efficiency_of_an_ideal_solar_cell_0.5_μm_thick_by_direct_absorption_percent": 0.0}, "structure": {"cell": {"a": 13.958, "b": 10.515, "c": 10.262, "beta": 116.22}, "sites": [["Zn", "8f", 0.0861, 0.141, 0.4573], ["C", "8f", 0.1177, 0.3685, 0.9317], ["C", "8f", 0.123, 0.419, 0.3947], ["P", "8f", 0.1472, 0.0295, 0.2255], ["O", "8f", 0.0696, 0.1245, 0.1158], ["O", "8f", 0.1455, 0.1021, 0.6612], ["O", "8f", 0.1338, 0.0153, 0.3641], ["N", "8f", 0.1045, 0.3828, 0.0523], ["N", "8f", 0.1203, 0.3116, 0.4229], ["N", "8f", 0.1205, 0.2524, 0.8846], ["N", "8f", 0.1266, 0.4672, 0.8539], ["H", "8f", 0.1021, 0.3039, 0.108], ["H", "8f", 0.1096, 0.469, 0.0977], ["H", "8f", 0.1126, 0.175, 0.9377], ["H", "8f", 0.129, 0.2359, 0.793], ["H", "8f", 0.248, 0.0831, 0.2632]], "relaxed_in": "r²SCAN+rVV10", "starting_structure": "a measured one from the Crystallography Open Database"}, "ground_state": {"method": "r²SCAN+rVV10", "program": "dft", "energy_above_hull_meV_per_atom": 122, "magnetic_order": "none"}, "notes_on_the_results": {"notes": ["Every transition is moved up by 0.97 eV, which makes the least direct gap 5.84 eV, as in HSE06. The band gap in HSE06 is 5.76 eV, and without phonons nothing is absorbed between the two.", "The transition across r²SCAN+rVV10's least direct gap, at a point near k = (0.67, 0.14, 0.25), is forbidden or nearly so: its Kane energy 2|p|²/m is under 0.01 eV. The first transition at that point whose mean Kane energy is 1 eV or more lies 0.42 eV higher.", "Some polarisation reaches 1 per μm at 5.87 eV, and each has done so by 6.01 eV. But they don't all reach it at once until 6.40 eV.", "Up to 13 eV, the mean ε₂, smoothed by 0.1 eV, has peaks of 5.3 at 6.4 eV and 2.6 at 8.2 eV.", "The onsets share the error of HSE06's gap. In our tests on crystals other than halides to which it gave 4 to 6 eV, HSE06 missed 14 measured band gaps by 0.4 eV on average, nearly always too narrow, and 28 edges of absorption by as much, either way.", "The remaining notes are on the crystal's structure and ground state.", "Its volume ends 6% smaller than in the measured structure from which it began. The calculation leaves out thermal and zero-point expansion."]}, "run_times": {"this_property": ["HSE06 single point with band energies (64 atoms, 9 k-points, bands at 8 k-points): 73 s on 16 vCPUs (Intel Xeon).", "r²SCAN+rVV10 single point with independent-particle optics (64 atoms, 36 k-points, 296 bands, k·p interpolation between the k-points): 1.7 min on 16 vCPUs (Intel Xeon).", "r²SCAN+rVV10 single point with independent-particle optics (64 atoms, 36 k-points, 1 k-point for the optics, 106 empty bands): 79 s on 16 vCPUs (Intel Xeon).", "Together these used 67 vCPU-minutes."]}}